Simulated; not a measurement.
{"formula": "Y3Al5O12", "space_group": "Ia-3d", "property": "a dopant's or impurity's charge states, levels and formation energy", "of": {"defect": "P on Y's site"}, "series": ["Guests on Y's site in Y3Al5O12 (Ia-3d)", "P on Y's site in different crystals"], "results": {"r²SCAN": {"method": {"name": "r²SCAN supercell at one k-point, searched from several starting structures in PBEsol, corrected for its size, and set against HSE06's band edges, with the energies of the states that are stable or nearly so from a larger supercell of 160 atoms", "program": "VASP 6.6.1 for the supercells and the alignment of the band edges, and our DFT code for the host's permittivities, gap in HSE06 and competing phases, with our own scripts for the search, the relaxations and the size correction", "known_error": "As it's run here, against 16 measured levels of s and p elements on a site (12 in Si or Ge), this method was 0.09 eV off on average, or 7% of the gap (34% at worst), where guessing mid-gap is 31% off. That passed our mark. It gave no value for 2 more. The tests of the method as it's run here weren't blind: the calculation, and our rules for which values count, were refined after results on those cases had been seen, though nothing was fitted to them. Formation energies were checked only for 8 interstitial 3d metals in Si, and were 0.43 eV (16%) from measured ones on average, and mostly too low.", "formation_energies": "They are VASP's, all lowered by 0.04 eV, which is our DFT code's difference from it on single points at a charge of 0, each with its own elements. That is because VASP's PAW files here are lighter."}, "values": {"host_band_gap_in_HSE06_eV": 6.25, "stable_charges": [2, 0, -2], "transition_levels": [{"charges": "+2/0", "above_valence_band_eV": 2.78, "below_conduction_band_eV": 3.48}, {"charges": "0/-2", "above_valence_band_eV": 5.0, "below_conduction_band_eV": 1.25}], "formation_energy_with_fermi_level_at_valence_band_top_eV": {"+2": -1.18, "+1": 2.06, "0": 4.37, "-1": 9.55, "-2": 14.37}, "formation_energy_with_fermi_level_in_mid_gap_eV": 4.37, "growth_for_these_energies": {"favours_the_defect": "most", "chemical_potentials_from_elements_at_0_K_eV": {"P": 0.0, "Y": -4.25}, "in_equilibrium_with": ["elemental P", "solid Al₂O₃ from the Materials Project", "solid YPO₄ from the Materials Project"]}}, "bader_charges": {"method": "Bader's partition of r²SCAN's density in our DFT code, on VASP's structures and spins, in units of e. They are usually much smaller than formal charges.", "by_the_cell's_charge": {"+2": {"guest": 3.88, "atom_that_it_replaces": 2.25, "nearest_neighbours": [{"element": "O", "count": 4, "mean_charge": -1.65, "in_the_perfect_crystal": -1.64}]}, "0": {"guest": 2.23, "atom_that_it_replaces": 2.25, "nearest_neighbours": [{"element": "O", "count": 3, "mean_charge": -1.64, "in_the_perfect_crystal": -1.64}]}, "−2": {"guest": 0.65, "atom_that_it_replaces": 2.25, "nearest_neighbours": [{"element": "O", "count": 4, "mean_charge": -1.58, "in_the_perfect_crystal": -1.64}]}}}, "second_code": {"method": "Our DFT code repeated the stable states in r²SCAN as single points on VASP's structures and spins, with its own PAW files and its own energies of the elements. It then searched each for a lower electronic state, with the spin free and the atoms held. The structures, the band edges, any change in a larger supercell and any hydrogen-like estimate are taken from the first calculation, so those aren't checked.", "levels_above_valence_band": {"(+2/0)": {"VASP_eV": 2.78, "dft_eV": 2.81, "difference_as_percent_of_the_gap": 0.4}, "(0/−2)": {"VASP_eV": 5.0, "dft_eV": 5.0, "difference_as_percent_of_the_gap": 0.1}}, "formation_energy_from_the_elements_in_mid_gap": {"VASP_eV": 8.67, "dft_eV": 8.63, "difference_as_percent": -0.5}, "search_by_charge": {"+2": "It found no state more than 0.05 eV lower.", "0": "It found no state more than 0.05 eV lower.", "−2": "It found no state more than 0.05 eV lower."}}}, "HSE06": {"method": {"name": "HSE06 supercell at one k-point, with the atoms relaxed from where r²SCAN left them after a search in PBEsol, and corrected for its size, with r²SCAN's changes of energy in a larger supercell of 160 atoms", "program": "Our DFT code, after the semilocal runs in VASP 6.6.1, with our own scripts for the search, the relaxations and the size correction", "known_error": "As it's run here, against 18 measured levels of s and p elements on a site (13 in Si or Ge), this method was 0.08 eV off on average, or 9% of the gap (36% at worst), and mostly too high, where guessing mid-gap is 32% off. That passed our mark. The tests of the method as it's run here weren't blind: the calculation, and our rules for which values count, were refined after results on those cases had been seen, though nothing was fitted to them."}, "values": {"host_band_gap_eV": 6.28, "stable_charges": [2, 0, -2], "transition_levels": [{"charges": "+2/0", "above_valence_band_eV": 2.86, "below_conduction_band_eV": 3.43}, {"charges": "0/-2", "above_valence_band_eV": 5.02, "below_conduction_band_eV": 1.26}]}}, "DD-RSH-CAM": {"method": {"name": "DD-RSH-CAM supercell at one k-point, with the atoms relaxed from where r²SCAN left them after a search in PBEsol, and corrected for its size, with r²SCAN's changes of energy in a larger supercell of 160 atoms", "program": "Our DFT code, after the semilocal runs in VASP 6.6.1, with our own scripts for the search, the relaxations and the size correction", "known_error": "As it's run here, against 16 measured levels of s and p elements on a site (13 in Si or Ge), this method was 0.10 eV off on average, or 10% of the gap (42% at worst), and mostly too high, where guessing mid-gap is 31% off. That passed our mark. It gave no value for 2 more. The tests of the method as it's run here weren't blind: the calculation, and our rules for which values count, were refined after results on those cases had been seen, though nothing was fitted to them."}, "values": {"host_band_gap_eV": 8.08, "stable_charges": [2, 0, -2], "transition_levels": [{"charges": "+2/0", "above_valence_band_eV": 4.23, "below_conduction_band_eV": 3.85}, {"charges": "0/-2", "above_valence_band_eV": 6.32, "below_conduction_band_eV": 1.76}]}}}, "agreement": "The functionals r²SCAN, HSE06 and DD-RSH-CAM agree that this defect can turn positive (a donor level) or negative (an acceptor level), and that it is stable at a charge of +2, 0 and −2. A level counts here however deep it is, and needn't dope the crystal. Of the levels that can be compared, (+2/0) differs most: r²SCAN, HSE06 and DD-RSH-CAM put it 44%, 46% and 52% of the way up their gaps, and differ by 8% of the gap. These results aren't independent: the hybrids start from r²SCAN's structures and spins, or from each other's, and try no other charge, and r²SCAN takes HSE06's band edges.", "formation_energy_from_the_elements_in_mid_gap": {"about": "The guest comes from its element at 0 K, and any atom that it replaces returns to its own, so no compound limits their chemical potentials. The Fermi level is in the middle of HSE06's gap, and each method has its own lowest charge there. The elements have r²SCAN's structures and magnetic orders in each method, but for weak moments and moves worth under 0.05 eV, and any change that r²SCAN found in a larger supercell is added in each. Unless it's noted otherwise, the r²SCAN and rev-vdW-DF2 values are VASP's, shifted by our DFT code's difference from it on single points in r²SCAN. The HSE06 value comes from the same code and supercells as its levels, with no dispersion forces. The rev-vdW-DF2 value comes from single points in VASP on r²SCAN's structures and spins, at each charge within 0.5 eV of the lowest in r²SCAN. HSE06's and rev-vdW-DF2's formation energies haven't been checked against measurements. HSE06's value rests on elemental Y, and a hybrid is poorly suited to a metal with partly filled d bands.", "r²SCAN": {"program": "VASP, shifted towards our DFT code", "charge": 0, "energy_eV": 8.63}, "HSE06": {"program": "our DFT code", "charge": 0, "energy_eV": 8.33, "by_charge_with_fermi_level_at_valence_band_top_eV": {"+2": 2.62, "0": 8.33, "−2": 18.37}}, "rev-vdW-DF2": {"program": "VASP, shifted towards our DFT code", "charge": 0, "energy_eV": 8.15}, "agreement": {"on_the_sign": "they agree", "spread_eV": 0.48, "spread_as_percent_of_the_mean_size": 6}}, "explaining_quantities": {"about": "These are for the first supercell, and the charges that came out stable, except those whose energy is only an estimate. Each functional relaxes from the last one's structure, and stops once it's predicted to gain under 8 meV more (16 in r²SCAN, after its first step), so distances may be a few hundredths of an Å off its own minimum, or still the last one's. One k-point can split bonds that should be equal, by as much as 6% for a soft centre in a narrow gap, and so a splitting of that size doesn't show a real distortion. A guest's move off its site may be false too. Orbitals are Kohn–Sham ones at the supercell's one k-point, which misses the band edges, and count from that functional's own valence-band top with no correction for the cell's charge, so they aren't transition levels. The nearest atoms needn't all be bonded.", "host_band_edges_on_r²SCAN's_structure_with_the_mean_potentials_aligned": {"r²SCAN": {"valence_band_top_eV": 0.0, "conduction_band_bottom_eV": 5.12}, "HSE06": {"valence_band_top_eV": -0.83, "conduction_band_bottom_eV": 5.42}}, "host_static_permittivity_in_r²SCAN_principal_values": [11.2, 11.2, 11.2], "r²SCAN": {"moments_and_shares": "within VASP's atomic spheres", "nearest_atoms_of_the_replaced_atom_Å": {"O": [2.31, 2.31, 2.31, 2.31, 2.44, 2.44, 2.44, 2.44]}, "by_charge": {"+2": {"nearest_atoms_Å": {"O": [1.53, 1.56, 1.56, 1.58, 3.0], "Al": [2.79, 2.96, 3.01]}, "guest_off_its_site_Å": 1.08, "largest_move_of_a_host_atom_Å": 1.08, "the_cell's_moment_μB": 0, "highest_filled_orbital": {"eV": 0.46, "percent_on_the_guest": 0}, "lowest_empty_orbital": {"eV": 5.25, "percent_on_the_guest": 5}}, "0": {"nearest_atoms_Å": {"O": [1.69, 1.71, 1.74, 2.57, 2.7, 2.82], "Al": [2.87, 2.87]}, "guest_off_its_site_Å": 0.8, "largest_move_of_a_host_atom_Å": 0.41, "the_cell's_moment_μB": 0, "highest_filled_orbital": {"eV": 1.29, "percent_on_the_guest": 33}, "lowest_empty_orbital": {"eV": 5.4, "percent_on_the_guest": 0}}, "-2": {"nearest_atoms_Å": {"O": [2.0, 2.01, 2.08, 2.27], "Y": [2.79, 2.81], "Al": [2.85, 2.97]}, "guest_off_its_site_Å": 0.99, "largest_move_of_a_host_atom_Å": 0.2, "the_cell's_moment_μB": 0, "highest_filled_orbital": {"eV": 2.9, "percent_on_the_guest": 45}, "lowest_empty_orbital": {"eV": 5.44, "percent_on_the_guest": 0}}}}, "HSE06": {"moments_and_shares": "Hirshfeld's and Voronoi's, in our DFT code", "nearest_atoms_of_the_replaced_atom_Å": {"O": [2.3, 2.3, 2.31, 2.31, 2.44, 2.44, 2.44, 2.44]}, "by_charge": {"+2": {"nearest_atoms_Å": {"O": [1.53, 1.56, 1.56, 1.59, 3.01], "Al": [2.79, 2.95, 3.0]}, "guest_off_its_site_Å": 1.09, "largest_move_of_a_host_atom_Å": 1.08, "the_cell's_moment_μB": 0, "highest_filled_orbital": {"eV": 0.37, "percent_on_the_guest": 0}, "lowest_empty_orbital": {"eV": 6.42, "percent_on_the_guest": 5}}, "0": {"nearest_atoms_Å": {"O": [1.67, 1.7, 1.73, 2.6, 2.73, 2.85], "Al": [2.86, 2.88]}, "guest_off_its_site_Å": 0.82, "largest_move_of_a_host_atom_Å": 0.43, "the_cell's_moment_μB": 0, "highest_filled_orbital": {"eV": 1.41, "percent_on_the_guest": 38}, "lowest_empty_orbital": {"eV": 6.58, "percent_on_the_guest": 0}}, "-2": {"nearest_atoms_Å": {"O": [1.8, 1.91, 2.18, 2.5, 3.0], "Al": [2.77], "Y": [2.77, 2.83]}, "guest_off_its_site_Å": 1.01, "largest_move_of_a_host_atom_Å": 0.25, "the_cell's_moment_μB": 0, "highest_filled_orbital": {"eV": 3.34, "percent_on_the_guest": 52}, "lowest_empty_orbital": {"eV": 6.61, "percent_on_the_guest": 0}}}}, "DD-RSH-CAM": {"moments_and_shares": "Hirshfeld's and Voronoi's, in our DFT code", "nearest_atoms_of_the_replaced_atom_Å": {"O": [2.3, 2.3, 2.3, 2.3, 2.46, 2.46, 2.46, 2.46]}, "by_charge": {"+2": {"nearest_atoms_Å": {"O": [1.51, 1.54, 1.54, 1.57, 2.99], "Al": [2.79, 2.93, 2.98]}, "guest_off_its_site_Å": 1.11, "largest_move_of_a_host_atom_Å": 1.13, "the_cell's_moment_μB": 0, "highest_filled_orbital": {"eV": 0.37, "percent_on_the_guest": 0}, "lowest_empty_orbital": {"eV": 8.25, "percent_on_the_guest": 3}}, "0": {"nearest_atoms_Å": {"O": [1.64, 1.66, 1.7, 2.65, 2.79, 2.88], "Al": [2.82, 2.87]}, "guest_off_its_site_Å": 0.88, "largest_move_of_a_host_atom_Å": 0.45, "the_cell's_moment_μB": 0, "highest_filled_orbital": {"eV": 1.84, "percent_on_the_guest": 45}, "lowest_empty_orbital": {"eV": 8.4, "percent_on_the_guest": 0}}, "-2": {"nearest_atoms_Å": {"O": [1.77, 1.78, 2.39, 2.58, 2.96], "Al": [2.71], "Y": [2.78, 2.84]}, "guest_off_its_site_Å": 1.03, "largest_move_of_a_host_atom_Å": 0.26, "the_cell's_moment_μB": 0, "highest_filled_orbital": {"eV": 3.95, "percent_on_the_guest": 55}, "lowest_empty_orbital": {"eV": 8.42, "percent_on_the_guest": 0}}}}}, "structure": {"host": {"relaxed_in": "r²SCAN", "relaxed_by": "our DFT code", "cell": {"a": 12.01}, "sites": [["Y", "24c", 0.125, 0, 0.25], ["Al", "16a", 0, 0, 0], ["Al", "24d", 0.375, 0, 0.25], ["O", "96h", 0.0307, 0.0504, 0.649]], "starting_structure": "a measured one from the Crystallography Open Database"}, "defect_in_r²SCAN": {"supercell_vectors_Å": [[6.005, 6.005, -6.005], [6.005, 6.005, 6.005], [6.005, -6.005, -6.005]], "the_16_nearest_atoms_from_the_guest_by_charge_Å": {"+2": [["O", 1.23, 0.8, 0.41], ["O", -1.36, 0.76, -0.01], ["O", -0.24, -1.47, 0.45], ["O", 0.26, -0.13, -1.55], ["Al", -1.54, 0.39, -2.3], ["Al", 1.69, -1.2, -2.11], ["O", -2.07, -1.33, -1.72], ["Al", -1.51, -2.54, -0.59], ["O", 2.16, -1.09, 1.81], ["O", -1.88, -0.33, 2.36], ["Al", -2.87, 0.34, 1.13], ["Al", 2.97, 0.21, 1.08], ["O", 2.18, -2.2, -0.75], ["O", -0.85, 2.12, -2.35], ["Y", 1.54, 1.94, -2.17], ["O", -0.21, 3.03, 1.37]], "0": [["O", 0.2, -0.07, 1.68], ["O", 1.47, 0.55, -0.67], ["O", -0.48, 1.67, 0.04], ["O", 1.69, -1.92, 0.25], ["O", -2.22, -1.25, 0.87], ["O", -2.22, 0.09, -1.74], ["Al", 1.34, 2.5, -0.41], ["Al", 2.76, -0.71, -0.37], ["Al", 1.38, 0.97, 2.58], ["O", 0.06, -0.97, -3.0], ["O", 1.93, 2.12, 1.37], ["Al", -1.79, 2.39, 1.11], ["Al", -3.17, -0.61, -0.45], ["Al", -1.9, -0.67, 2.57], ["O", -0.53, -3.19, -0.81], ["O", -2.35, 1.14, 2.21]], "-2": [["O", -0.24, 1.69, 1.05], ["O", 1.94, 0.51, 0.05], ["O", -1.97, -0.14, -0.63], ["O", 0.22, -1.21, -1.91], ["Y", -1.43, 2.21, -0.92], ["Y", 1.39, 0.75, -2.33], ["Al", 1.55, 2.3, 0.65], ["Al", -1.54, -0.78, -2.41], ["O", 0.94, 2.7, -1.13], ["Al", 2.94, -0.81, 0.66], ["Al", -2.96, -0.8, 0.67], ["O", -0.95, 1.0, -2.84], ["O", -2.02, -1.45, 1.96], ["O", 2.0, -2.09, 1.31], ["O", 0.27, -0.38, 3.22], ["O", -0.29, -3.35, 0.25]]}}}, "notes": {"on all the methods": ["Charges from +2 to −2 were calculated, in a supercell of 80 atoms whose images lie 10.4 Å apart. There, at one mean-value k-point, away from Γ, VASP relaxed 93 defect structures with PBEsol, and then, with r²SCAN, the best at each charge that the defect held. A relaxation stops, often at its first step in the second functional, once it is predicted to gain under 4 meV more in the first or 8 meV in the second (16 after its first step), and that gain is counted. One that runs out of steps may have up to 50 meV left. The size correction (after Kumagai and Oba) uses a static permittivity of 11.2. Of the structures in PBEsol, 60 began from random distortions, at charges of +2, +1, 0, −1 and −2. Where PBEsol left other forms near the best there, the lowest few were relaxed in r²SCAN too. Last, five in PBEsol began from the best structure of a nearby charge. That stage, with its finds carried to nearby charges, lowered the first supercell's own state by 0.79 eV at +2 and 0.06 eV at −1. Since the first supercell's size can decide between close structures, one more of them, at a charge of −2, was relaxed in r²SCAN in a larger one too. No clearly lower state came of that.", "Only the nearest neighbours are listed, so longer bonds may be left out.", "Every value leaves out spin–orbit coupling, which in r²SCAN hardly changes the host's gap.", "The host was relaxed with its symmetry kept. On a coarser k-mesh that both codes took, VASP's gap with the supercell's PAW files differs from our DFT code's in HSE06 by +0.012 eV (+0.2%).", "DD-RSH-CAM's share of exact exchange comes from the electronic permittivity in r²SCAN, and wasn't made self-consistent. Fitted to the screening in the random-phase approximation on r²SCAN's bands, its inverse range is 1.45 Å⁻¹.", "The search can still miss a lower structure. In 91 settled defects of a random sample, twelve further random starting structures at each charge that they held lowered the least energy at some Fermi level by over 0.1 eV in 11, in r²SCAN's first supercell. The median of those falls was 0.4 eV (17% of the gap), and the largest 1.9 eV. Counting unstable charges too, 27 of 424 states fell by over 0.1 eV. This record's values include no such further random structures.", "At a charge of −1, the stage with random starts replaced the search's earlier state, for a gain of under 0.5 eV. That earlier state didn't go on to any larger supercell or hybrid, where it could be the lower. ", "To scale any error here, 0.1 eV is 1.6% of this crystal's gap in HSE06. The tests and other runs of ours that the methods' notes cite mostly used earlier builds of the programs."], "on r²SCAN": ["Aligned by the mean electrostatic potential, HSE06's valence-band top lies 0.83 eV below r²SCAN's, and its conduction-band bottom 0.31 eV above r²SCAN's, whose gap is 5.12 eV with the supercell's settings. Unless it is said below, a deep level stays put while those edges move, so its depth changes by that edge's shift.", "With r²SCAN, VASP also relaxed the states that are stable or nearly so in a larger supercell, of 160 atoms whose images lie 12.0 Å apart, and corrected them likewise. That changed their energies by +0.10 eV at +2, 0.00 eV at +1, +0.03 eV at 0, −0.03 eV at −1 and −0.09 eV at −2. The results include those changes, while the structures and the relaxation that follows a capture are the first cell's. Any other charge takes the change of the nearest one that was repeated. Counting from the valence-band top, the first cell alone gave (+2/0) at 2.81 eV; (0/−2) at 5.06 eV.", "The level (+2/0) takes more than one electron at once (negative U), and there the charge +1 lies 0.47 eV higher. The level (0/−2) takes more than one electron at once (negative U), and there the charge −1 lies 0.18 eV higher.", "At a charge of +2, it has 4 O at 1.53 to 1.58 Å, where Y had 8 O at 2.31 to 2.44 Å (of which 4 O are now 3.02 to 3.62 Å away), and lies 1.1 Å off the site, and one O atom has moved 1.1 Å towards the defect's site. At a charge of 0, it has 3 O at 1.69 to 1.74 Å, where Y had 8 O at 2.31 to 2.44 Å (of which 5 O are now 2.57 to 3.33 Å away), and lies 0.8 Å off the site. At a charge of −2, it has 4 O at 2.00 to 2.27 Å, where Y had 8 O at 2.31 to 2.44 Å (of which 4 O are now 3.17 to 3.37 Å away), and lies 1.0 Å off the site.", "At a charge of +1 the defect can capture a hole from the valence-band top, which frees 3.25 eV. Its luminescence isn't settled, since in one parabola the forces would account for under half of the relaxation within the cell (as where a bond forms or breaks, or more rarely where one k-point sets the two states' unlike orientations apart in energy). The atoms then move, by 7.5 amu^½ Å in mass-weighted distance. Any error in HSE06's gap passes into these energies. This capture is at the level (+2/+1), 3.25 eV above the valence-band top and 3.00 eV below the conduction-band bottom. That isn't among the levels above, since the state at a charge of +1 misses being stable by 0.47 eV where it comes nearest. In that state, with one unpaired electron and 66% of the atoms' spin on one P and one O, it has 4 O at 1.61 to 2.11 Å, where Y had 8 O at 2.31 to 2.44 Å (of which 4 O are now 2.59 to 3.39 Å away), and lies 0.9 Å off the site.", "O₂ is taken as no richer than at 1000 K and 1 bar, and all else is at 0 K. With the Fermi level less than 0.59 eV above the valence-band top its energy is below zero, so it would form until it had pushed the Fermi level back.", "HSE06 often makes so wide a gap too narrow, by a few tenths of an eV or, in the widest, by over 2 eV, so levels may lie further from one edge or both than is given, and one just inside the true gap may be missed. The edges' error also passes into the formation energies of charged states, and of those with a shallow or localised carrier.", "The chemical potentials rest on energies at 0 K in r²SCAN, by our DFT code, of the elements, the host and any competing phases, each relaxed within its symmetry and searched for lower magnetic states in small cells. Those phases were picked from lists of known and predicted crystals by earlier calculations and learned potentials' estimates, so one may have been missed. Unmeasured cells that seem to be only the host with a little of the guest weren't counted."], "on HSE06": ["Our DFT code then relaxed the perfect cell and five of the defect's structures in HSE06, on the same lattice. The perfect cell's atoms moved by up to 0.01 Å, which gained 0.02 eV, and the defect's structures were given the same moves beforehand. The valence-band top and the gap of 6.28 eV are HSE06's by our DFT code for the crystal's own cell, whose atoms were relaxed likewise, but on a k-mesh and with its symmetry kept. That widened the gap by 0.03 eV.", "At each structure's end our DFT code searched for a lower electronic state, with the net spin free. The atoms were held in that search, so it can miss a state that is lower only once they have moved. For the states that count it found none more than 0.03 eV lower.", "With r²SCAN, VASP also relaxed the states that are stable or nearly so in a larger supercell, of 160 atoms whose images lie 12.0 Å apart, and corrected them likewise. That changed their energies by +0.10 eV at +2, 0.00 eV at +1, +0.03 eV at 0, −0.03 eV at −1 and −0.09 eV at −2. HSE06 wasn't run in that cell, and its energies at those charges are given the same changes. Any other charge takes the change of the nearest one that was repeated.", "As the Fermi level rises through the gap, the defect's charge goes from +2 to 0, then −2. (+2/0) lies 2.86 eV above the valence-band top and 3.43 eV below the conduction-band bottom. It takes more than one electron at once (negative U), and there the charge +1 lies 0.68 eV higher. (0/−2) lies 5.02 eV above the valence-band top and 1.26 eV below the conduction-band bottom. It takes more than one electron at once (negative U), and there the charge −1 lies 0.31 eV higher.", "Counting from the valence-band top, the study from r²SCAN's energies, in HSE06's gap of 6.25 eV on r²SCAN's structure, has (+2/0) at 2.78 eV; (0/−2) at 5.00 eV.", "At a charge of +2, it has 4 O at 1.53 to 1.59 Å, where Y had 8 O at 2.30 to 2.44 Å (of which 4 O are now 3.04 to 3.65 Å away), and lies 1.1 Å off the site, and one O atom has moved 1.1 Å towards the defect's site. At a charge of 0, it has 3 O at 1.67 to 1.73 Å, where Y had 8 O at 2.30 to 2.44 Å (of which 5 O are now 2.60 to 3.37 Å away), and lies 0.8 Å off the site. At a charge of −2, it has 4 O at 1.80 to 2.50 Å, where Y had 8 O at 2.30 to 2.44 Å (of which 4 O are now 3.16 to 3.48 Å away), and lies 1.0 Å off the site.", "The defect's own relaxation in HSE06 gained 0.02 eV at +2, 0.04 eV at +1, 0.03 eV at 0, 0.05 eV at −1 and 0.07 eV at −2.", "The following capture's numbers are only for information, and aren't settled, since one of its two states isn't counted as stable. At a charge of −2 the defect can capture a hole from the valence-band top, which frees 4.71 eV. The atoms then move, by 2.6 amu^½ Å in mass-weighted distance, and give 1.38 eV to phonons, so the emission peaks at 3.33 eV. Of that relaxation, 0.42 eV is the correction for the cell's size, mostly for the ions' polarisation beyond it. The motion and its forces are only those within the cell. By the forces that set off that motion, the phonons' mean energy is 59 meV, and so the Huang–Rhys factor is 23. That makes the band 0.67 eV wide at half its height in the cold, and 0.74 eV at 300 K. The two states' parabolas cross 2.0 eV up, which is the classical barrier to capture without light. Any error in HSE06's gap passes into these energies. This capture is at the level (−1/−2), 4.71 eV above the valence-band top and 1.58 eV below the conduction-band bottom. That isn't among the levels above, since the state at a charge of −1 misses being stable by 0.31 eV where it comes nearest. In that state, with one unpaired electron and 52% of the atoms' spin on one P, it has 4 O at 1.72 to 2.62 Å, where Y had 8 O at 2.30 to 2.44 Å (of which 4 O are now 2.86 to 3.39 Å away), and lies 0.8 Å off the site.", "HSE06 often makes so wide a gap too narrow, by a few tenths of an eV or, in the widest, by over 2 eV, so levels may lie further from one edge or both than is given, and one just inside the true gap may be missed."], "on DD-RSH-CAM": ["Our DFT code then relaxed the perfect cell and five of the defect's structures in DD-RSH-CAM, on the same lattice. The perfect cell's atoms moved by up to 0.02 Å, which gained 0.08 eV, and the defect's structures were given the same moves beforehand. The valence-band top and the gap of 8.08 eV are DD-RSH-CAM's by our DFT code for the crystal's own cell, whose atoms were relaxed likewise, but on a k-mesh and with its symmetry kept. That widened the gap by 0.01 eV. DD-RSH-CAM's share of exact exchange falls from 100% at short range to 29% at long range, which is the inverse of the crystal's electronic permittivity, and is half way between at 0.3 Å.", "At each structure's end our DFT code searched for a lower electronic state, with the net spin free. The atoms were held in that search, so it can miss a state that is lower only once they have moved. For the states that count it found none more than 0.03 eV lower.", "With r²SCAN, VASP also relaxed the states that are stable or nearly so in a larger supercell, of 160 atoms whose images lie 12.0 Å apart, and corrected them likewise. That changed their energies by +0.10 eV at +2, 0.00 eV at +1, +0.03 eV at 0, −0.03 eV at −1 and −0.09 eV at −2. DD-RSH-CAM wasn't run in that cell, and its energies at those charges are given the same changes. Any other charge takes the change of the nearest one that was repeated.", "As the Fermi level rises through the gap, the defect's charge goes from +2 to 0, then −2. (+2/0) lies 4.23 eV above the valence-band top and 3.85 eV below the conduction-band bottom. It takes more than one electron at once (negative U), and there the charge +1 lies 0.84 eV higher. (0/−2) lies 6.32 eV above the valence-band top and 1.76 eV below the conduction-band bottom. It takes more than one electron at once (negative U), and there the charge −1 lies 0.38 eV higher.", "Counting from the valence-band top, the study from r²SCAN's energies, in HSE06's gap of 6.3 eV, has (+2/0) at 2.78 eV; (0/−2) at 5.00 eV. That puts (+2/0) 3.48 eV and (0/−2) 1.25 eV below HSE06's conduction-band bottom.", "At a charge of +2, it has 4 O at 1.51 to 1.57 Å, where Y had 8 O at 2.30 to 2.46 Å (of which 4 O are now 3.06 to 3.69 Å away), and lies 1.1 Å off the site, and one O atom has moved 1.1 Å towards the defect's site. At a charge of 0, it has 3 O at 1.64 to 1.70 Å, where Y had 8 O at 2.30 to 2.46 Å (of which 5 O are now 2.65 to 3.45 Å away), and lies 0.9 Å off the site. At a charge of −2, it has 4 O at 1.77 to 2.58 Å, where Y had 8 O at 2.30 to 2.46 Å (of which 4 O are now 3.14 to 3.56 Å away), and lies 1.0 Å off the site.", "The defect's own relaxation in DD-RSH-CAM gained 0.11 eV at +2, 0.18 eV at +1, 0.17 eV at 0, 0.17 eV at −1 and 0.23 eV at −2.", "The following capture's numbers are only for information, and aren't settled, since one of its two states isn't counted as stable. At a charge of −2 the defect can capture a hole from the valence-band top, which frees 5.94 eV. The atoms then move, by 2.5 amu^½ Å in mass-weighted distance, and give 1.40 eV to phonons, so the emission peaks at 4.54 eV. Of that relaxation, 0.42 eV is the correction for the cell's size, mostly for the ions' polarisation beyond it. The motion and its forces are only those within the cell. By the forces that set off that motion, the phonons' mean energy is 64 meV, and so the Huang–Rhys factor is 22. That makes the band 0.71 eV wide at half its height in the cold, and 0.77 eV at 300 K. The two states' parabolas cross 3.7 eV up, which is the classical barrier to capture without light. Any error in DD-RSH-CAM's gap passes into these energies. This capture is at the level (−1/−2), 5.94 eV above the valence-band top and 2.13 eV below the conduction-band bottom. That isn't among the levels above, since the state at a charge of −1 misses being stable by 0.38 eV where it comes nearest. In that state, with one unpaired electron and 54% of the atoms' spin on one P, it has 3 O at 1.68 to 2.47 Å, where Y had 8 O at 2.30 to 2.46 Å (of which 5 O are now 2.71 to 3.44 Å away), and lies 0.9 Å off the site.", "In our tests on oxides of Zn, Cd or main-group metals, DD-RSH-CAM's gap was usually wider than the measured one, in nine of them by 0.7 eV on average. So this gap may be too wide, and levels may lie nearer one edge or both than is given."]}, "run_times": ["HSE06 single point, with a search for lower states, in our DFT code, 2 runs (80 atoms): 205 to 920 s each on 8 vCPUs (AMD EPYC, Intel Xeon).", "HSE06 relaxation, with a search for lower states, in our DFT code, 7 runs (80 atoms): 130 to 1,020 s each on 8 vCPUs (AMD EPYC, Intel Xeon).", "HSE06 band edges of the host in our DFT code (80 atoms): 66 s on 16 vCPUs (AMD EPYC).", "HSE06 relaxation of the host's own cell in our DFT code (80 atoms): 94 s on 8 vCPUs (AMD EPYC).", "HSE06 band edges of the host in our DFT code (80 atoms): 434 s on 8 vCPUs (Intel Xeon).", "DD-RSH-CAM single point, with a search for lower states, in our DFT code, 2 runs (80 atoms): 325 to 858 s each on 8 vCPUs (AMD EPYC, Intel Xeon).", "DD-RSH-CAM relaxation, with a search for lower states, in our DFT code, 7 runs (80 atoms): 237 to 1,616 s each on 8 vCPUs (AMD EPYC, Intel Xeon).", "DD-RSH-CAM band edges of the host in our DFT code (80 atoms): 80 s on 16 vCPUs (AMD EPYC).", "DD-RSH-CAM relaxation of the host's own cell in our DFT code (80 atoms): 570 s on 8 vCPUs (Intel Xeon).", "DD-RSH-CAM band edges of the host in our DFT code (80 atoms): 540 s on 8 vCPUs (Intel Xeon).", "HSE06 single point of a reference in our DFT code, 2 runs (2 to 4 atoms): 20 to 32 s each on 8 vCPUs (AMD EPYC).", "r²SCAN single point, with a search for lower states, in our DFT code, 4 runs (80 atoms): 51 to 109 s each on 8 vCPUs (AMD EPYC, Intel Xeon).", "r²SCAN single point of a reference in our DFT code, 2 runs (2 to 4 atoms): 3 to 11 s each on 8 vCPUs (AMD EPYC, Intel Xeon)."]}